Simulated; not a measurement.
{"formula": "TlAgTeO3", "space_group": "Iba2", "property": "core-level shift in X-ray photoemission", "of": {"line": "Te 3d", "reference": "NiTe₂, in space group 164"}, "method": {"name": "r²SCAN without spin–orbit coupling, with a core electron taken out of one atom in a supercell of 72 atoms, and the valence electrons relaxed (ΔSCF). Our own script subtracts the reference crystal's result", "program": "VASP 6.6.1, with our DFT code and pydefect 0.10.1 for a charged supercell's images", "known_error": "In our tests on 16 lines of oxides with a gap, 11 shifts were 0.4 to 1.5 eV above the measured ones, by 1.1 on average, and the others, which were Ti's and those of the narrow-gap Bi₂O₂Se, were up to 0.8 below them."}, "notes": ["The hole leaves the supercell charged. The screening part includes a correction of +0.36 eV for its periodic images, with the electrons' permittivity of 5.3 to 5.5 that our DFT code gives in r²SCAN.", "Counted from the valence band's top, as the known error's measurements of such crystals are too, a shift tells as much of that top as of the atom's charge. Counted from the Fermi level, as most spectra are, the line would lie higher by up to that top's real distance from the conduction band. The top is r²SCAN's, whose error differs between kinds of state, so a small shift between two crystals with unlike tops may be the functional's.", "A positive shift is a higher binding energy than the reference's. The initial-state part is from the level's depth in the ground state, and the screening part is positive where the hole is screened less well than in the reference. Satellites, vibrations and surfaces are left out.", "The level's depth is from the crystal's own cell, and the screening part from two runs of the supercell with the same settings, with the hole and without. There the hole's atom is a species of its own, and the others may have softer PAW files.", "The reference was calculated at its measured structure.", "The remaining notes are on the crystal's structure and ground state.", "r²SCAN+rVV10 puts Cu's and Ag's filled d levels too high, so such a compound's gap is typically 0.8 to 1.5 eV too narrow, and can close.", "With spin–orbit coupling a gap in r²SCAN+rVV10 is usually too narrow, so it needn't be nearer the real one than the gap without."], "caution": "The crystal's structure or ground state is in some doubt; see the notes after the results.", "values": {"binding_energy_from_the_valence_band_top_eV": 574.64, "binding_energy_shift_eV": 2.02, "initial_state_part_eV": 0.17, "screening_part_eV": 1.84, "counted_from": "the valence band's top", "reference_counted_from": "the Fermi level"}, "structure": {"cell": {"a": 11.119, "b": 14.885, "c": 5.036}, "sites": [["Tl", "8c", 0.1172, 0.0915, 0], ["Ag", "8c", 0.1138, 0.2385, 0.4719], ["Te", "8c", 0.133, 0.3961, 0.9539], ["O", "8c", 0.1082, 0.2721, -0.0046], ["O", "8c", 0.1532, 0.3941, 0.5825], ["O", "8c", 0.2019, 0.0995, 0.536]], "relaxed_in": "r²SCAN+rVV10", "starting_structure": "a calculated one from the Materials Project"}, "ground_state": {"method": "r²SCAN+rVV10", "program": "our DFT code", "energy_above_hull_meV_per_atom": 50, "magnetic_order": "none"}, "notes_on_the_results": {"notes": ["The remaining notes are on the crystal's structure and ground state.", "The ground state's band edges weren't searched for again with spin–orbit coupling, so its gap with that may be too wide."]}, "run_times": {"this_property": ["Our DFT code, r²SCAN DFPT permittivity and Born charges with their ground state (24 atoms, 48 k-points, further k-points of its own for the field's response): 47 s on 16 vCPUs (AMD EPYC).", "pydefect, image-charge correction: 2 s on 4 vCPUs (AMD EPYC).", "Its runs, timed or not, include those on its reference."]}}